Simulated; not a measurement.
{"formula": "FeSO4·H2O", "space_group": "C2/c", "property": "infrared spectrum", "method": {"name": "r²SCAN+U (U = 2.5 eV on Fe), from the harmonic vibrations at Γ and the Born charges, with those charges from Berry phases, and with the electronic permittivity in HSE06", "program": "dft", "known_error": "In our tests of r²SCAN on 200 measured infrared and Raman lines of 41 crystals, half of the frequencies were within 1.6% and nine in ten within 7%, soft ones worst, but no intensity was compared with a measurement; none of those tests was on a magnet."}, "notes": ["In our tests HSE06's electronic permittivity was 5% below the measured one in MnO, and 7 to 25% below PBEsol+U's in four oxides.", "By symmetry, the optical modes are 11Ag + 13Bg, seen in Raman spectra alone; and 13Au + 14Bu, seen in infrared spectra alone.", "Only a few kinds of bond are examined in naming a mode's motion, so it may also stretch others.", "The lines are at their harmonic, transverse frequencies. Stability away from Γ wasn't calculated. Intensities are areas, averaged over directions and for a mole of the formula as it's written. A relative one has the largest as 100, and is null where symmetry forbids the line. Brackets give the direction of the field that is absorbed. Only the main shares of the kinetic energy are given.", "Harmonic stretches of bonds to H lie several per cent above the real ones.", "The remaining notes are on the crystal's structure and ground state.", "In our tests on oxides, the gap in r²SCAN with a U missed measured ones by 0.5 eV on average, and was about as often too wide as too narrow.", "r²SCAN+U can choose the wrong magnetic order, or give one to a crystal that really has none."], "structure": {"cell": {"a": 6.983, "b": 7.675, "c": 7.635, "beta": 116.04}, "sites": [["Fe", "4c", 0.25, 0.25, 0], ["H", "8f", 0.0859, 0.033, 0.7073], ["S", "4e", 0, 0.4097, 0.25], ["O", "4e", 0, 0.8923, 0.25], ["O", "8f", 0.0158, 0.3014, 0.0986], ["O", "8f", 0.1925, 0.4759, 0.8383]], "relaxed_in": "r²SCAN+U (U = 2.5 eV on Fe)", "starting_structure": "a measured one from the Crystallography Open Database"}, "values": {"infrared_active_lines": 27, "strongest_line_cm-1": 3426, "its_intensity_km_per_mol": 2115, "total_intensity_km_per_mol": 7388, "highest_polar_longitudinal_frequency_cm-1": 3490, "lines": [{"frequency_cm-1": 68, "symmetry": "Bg", "relative_intensity": null, "raman_active": true, "kinetic_energy": "O 87%", "motion": "turns SO₄ groups"}, {"frequency_cm-1": 101, "symmetry": "Au (∥ b)", "relative_intensity": 0, "raman_active": false, "kinetic_energy": "O 61%, Fe 35%"}, {"frequency_cm-1": 106, "symmetry": "Bu (⊥ b)", "relative_intensity": 0, "raman_active": false, "kinetic_energy": "O 73%, Fe 24%", "motion": "turns SO₄ groups"}, {"frequency_cm-1": 115, "symmetry": "Bg", "relative_intensity": null, "raman_active": true, "kinetic_energy": "O 83%"}, {"frequency_cm-1": 134, "symmetry": "Ag", "relative_intensity": null, "raman_active": true, "kinetic_energy": "O 77%, S 22%", "motion": "shifts SO₄ groups"}, {"frequency_cm-1": 147, "symmetry": "Bu (⊥ b)", "relative_intensity": 4, "raman_active": false, "kinetic_energy": "O 47%, Fe 45%"}, {"frequency_cm-1": 164, "symmetry": "Bu (⊥ b)", "relative_intensity": 1, "raman_active": false, "kinetic_energy": "Fe 51%, O 47%"}, {"frequency_cm-1": 172, "symmetry": "Bg", "relative_intensity": null, "raman_active": true, "kinetic_energy": "O 70%, S 16%"}, {"frequency_cm-1": 177, "symmetry": "Au (∥ b)", "relative_intensity": 0, "raman_active": false, "kinetic_energy": "Fe 66%, O 30%"}, {"frequency_cm-1": 209, "symmetry": "Bu (⊥ b)", "relative_intensity": 6, "raman_active": false, "kinetic_energy": "O 51%, H 25%, Fe 23%", "motion": "shifts H₂O groups"}, {"frequency_cm-1": 216, "symmetry": "Au (∥ b)", "relative_intensity": 5, "raman_active": false, "kinetic_energy": "Fe 70%, O 28%"}, {"frequency_cm-1": 221, "symmetry": "Bg", "relative_intensity": null, "raman_active": true, "kinetic_energy": "O 96%", "motion": "turns SO₄ groups"}, {"frequency_cm-1": 225, "symmetry": "Bg", "relative_intensity": null, "raman_active": true, "kinetic_energy": "O 74%"}, {"frequency_cm-1": 228, "symmetry": "Ag", "relative_intensity": null, "raman_active": true, "kinetic_energy": "O 92%"}, {"frequency_cm-1": 260, "symmetry": "Bu (⊥ b)", "relative_intensity": 14, "raman_active": false, "kinetic_energy": "O 43%, Fe 41%", "motion": "stretches Fe–O"}, {"frequency_cm-1": 275, "symmetry": "Ag", "relative_intensity": null, "raman_active": true, "kinetic_energy": "O 88%", "motion": "shifts H₂O groups"}, {"frequency_cm-1": 288, "symmetry": "Bu (⊥ b)", "relative_intensity": 2, "raman_active": false, "kinetic_energy": "O 66%, Fe 31%", "motion": "turns SO₄ groups"}, {"frequency_cm-1": 295, "symmetry": "Au (∥ b)", "relative_intensity": 4, "raman_active": false, "kinetic_energy": "Fe 61%, O 34%", "motion": "stretches Fe–O"}, {"frequency_cm-1": 309, "symmetry": "Bu (⊥ b)", "relative_intensity": 2, "raman_active": false, "kinetic_energy": "O 81%", "motion": "shifts H₂O groups"}, {"frequency_cm-1": 310, "symmetry": "Au (∥ b)", "relative_intensity": 0, "raman_active": false, "kinetic_energy": "O 64%, Fe 29%", "motion": "shifts H₂O groups"}, {"frequency_cm-1": 312, "symmetry": "Bg", "relative_intensity": null, "raman_active": true, "kinetic_energy": "O 88%", "motion": "shifts H₂O groups"}, {"frequency_cm-1": 415, "symmetry": "Ag", "relative_intensity": null, "raman_active": true, "kinetic_energy": "O 100%", "motion": "bends SO₄ groups"}, {"frequency_cm-1": 424, "symmetry": "Au (∥ b)", "relative_intensity": 0, "raman_active": false, "kinetic_energy": "O 99%", "motion": "bends SO₄ groups"}, {"frequency_cm-1": 499, "symmetry": "Ag", "relative_intensity": null, "raman_active": true, "kinetic_energy": "O 99%", "motion": "bends SO₄ groups"}, {"frequency_cm-1": 520, "symmetry": "Au (∥ b)", "relative_intensity": 1, "raman_active": false, "kinetic_energy": "O 96%", "motion": "bends SO₄ groups"}, {"frequency_cm-1": 548, "symmetry": "Bg", "relative_intensity": null, "raman_active": true, "kinetic_energy": "H 58%, O 33%", "motion": "turns H₂O groups"}, {"frequency_cm-1": 570, "symmetry": "Bu (⊥ b)", "relative_intensity": 23, "raman_active": false, "kinetic_energy": "H 43%, O 41%"}, {"frequency_cm-1": 598, "symmetry": "Bu (⊥ b)", "relative_intensity": 5, "raman_active": false, "kinetic_energy": "O 67%, S 23%", "motion": "bends SO₄ groups"}, {"frequency_cm-1": 607, "symmetry": "Bg", "relative_intensity": null, "raman_active": true, "kinetic_energy": "O 76%, S 23%", "motion": "bends SO₄ groups"}, {"frequency_cm-1": 610, "symmetry": "Au (∥ b)", "relative_intensity": 3, "raman_active": false, "kinetic_energy": "O 75%, S 23%", "motion": "bends SO₄ groups"}, {"frequency_cm-1": 612, "symmetry": "Ag", "relative_intensity": null, "raman_active": true, "kinetic_energy": "O 77%, S 23%", "motion": "bends SO₄ groups"}, {"frequency_cm-1": 669, "symmetry": "Bg", "relative_intensity": null, "raman_active": true, "kinetic_energy": "O 65%, H 21%", "motion": "bends SO₄ groups"}, {"frequency_cm-1": 673, "symmetry": "Bu (⊥ b)", "relative_intensity": 1, "raman_active": false, "kinetic_energy": "O 57%, H 29%", "motion": "bends SO₄ groups"}, {"frequency_cm-1": 833, "symmetry": "Bu (⊥ b)", "relative_intensity": 34, "raman_active": false, "kinetic_energy": "H 82%, O 17%", "motion": "turns H₂O groups"}, {"frequency_cm-1": 881, "symmetry": "Bg", "relative_intensity": null, "raman_active": true, "kinetic_energy": "H 90%", "motion": "turns H₂O groups"}, {"frequency_cm-1": 887, "symmetry": "Au (∥ b)", "relative_intensity": 0, "raman_active": false, "kinetic_energy": "H 98%", "motion": "turns H₂O groups"}, {"frequency_cm-1": 911, "symmetry": "Ag", "relative_intensity": null, "raman_active": true, "kinetic_energy": "H 99%", "motion": "turns H₂O groups"}, {"frequency_cm-1": 990, "symmetry": "Au (∥ b)", "relative_intensity": 8, "raman_active": false, "kinetic_energy": "O 94%", "motion": "stretches S–O"}, {"frequency_cm-1": 994, "symmetry": "Ag", "relative_intensity": null, "raman_active": true, "kinetic_energy": "O 94%", "motion": "stretches S–O"}, {"frequency_cm-1": 1049, "symmetry": "Bg", "relative_intensity": null, "raman_active": true, "kinetic_energy": "O 55%, S 44%", "motion": "stretches S–O antisymmetrically"}, {"frequency_cm-1": 1053, "symmetry": "Bu (⊥ b)", "relative_intensity": 27, "raman_active": false, "kinetic_energy": "O 51%, S 41%", "motion": "stretches S–O antisymmetrically"}, {"frequency_cm-1": 1086, "symmetry": "Ag", "relative_intensity": null, "raman_active": true, "kinetic_energy": "O 62%, S 38%", "motion": "stretches S–O antisymmetrically"}, {"frequency_cm-1": 1107, "symmetry": "Au (∥ b)", "relative_intensity": 40, "raman_active": false, "kinetic_energy": "O 60%, S 39%", "motion": "stretches S–O antisymmetrically"}, {"frequency_cm-1": 1159, "symmetry": "Bu (⊥ b)", "relative_intensity": 45, "raman_active": false, "kinetic_energy": "O 55%, S 44%", "motion": "stretches S–O antisymmetrically"}, {"frequency_cm-1": 1203, "symmetry": "Bg", "relative_intensity": null, "raman_active": true, "kinetic_energy": "O 54%, S 44%", "motion": "stretches S–O antisymmetrically"}, {"frequency_cm-1": 1561, "symmetry": "Ag", "relative_intensity": null, "raman_active": true, "kinetic_energy": "H 93%", "motion": "bends H₂O groups"}, {"frequency_cm-1": 1575, "symmetry": "Au (∥ b)", "relative_intensity": 3, "raman_active": false, "kinetic_energy": "H 93%", "motion": "bends H₂O groups"}, {"frequency_cm-1": 3396, "symmetry": "Ag", "relative_intensity": null, "raman_active": true, "kinetic_energy": "H 96%", "motion": "stretches O–H symmetrically"}, {"frequency_cm-1": 3407, "symmetry": "Au (∥ b)", "relative_intensity": 19, "raman_active": false, "kinetic_energy": "H 96%", "motion": "stretches O–H symmetrically"}, {"frequency_cm-1": 3426, "symmetry": "Bu (⊥ b)", "relative_intensity": 100, "raman_active": false, "kinetic_energy": "H 92%", "motion": "stretches O–H antisymmetrically"}, {"frequency_cm-1": 3429, "symmetry": "Bg", "relative_intensity": null, "raman_active": true, "kinetic_energy": "H 92%", "motion": "stretches O–H antisymmetrically"}]}, "ground_state": {"method": "r²SCAN+U", "program": "dft", "energy_above_hull_meV_per_atom": 0, "magnetic_order": "antiferromagnetic"}, "notes_on_the_results": {"notes": ["The Born charges, as means over directions and each element's atoms, are 2.40 for Fe, 0.64 for H, 3.74 for S and −1.49 for O. A line's dipole needn't follow from the mean Born charges, since their principal values run from 1.92 to 2.83 for Fe, from 0.35 to 1.20 for H and from −2.63 to −0.87 for O."]}, "run_times": {"this_property": ["r²SCAN+U finite-difference Γ-point phonons with their ground state (36 atoms, 36 k-points, spin-polarised): 66 min on 16 vCPUs (AMD EPYC).", "r²SCAN+U single point with Berry-phase polarisation, 28 runs (36 atoms, 36 k-points, spin-polarised): 13 to 41 s each on 16 vCPUs (AMD EPYC), summing to 15 min.", "HSE06 single point (36 atoms, 8 k-points, spin-polarised): 5.1 min on 16 vCPUs (AMD EPYC).", "HSE06 DFPT permittivity and Born charges with their ground state (36 atoms, 8 k-points, further k-points of its own for the field's response, spin-polarised): 3.0 min on 32 vCPUs (AMD EPYC).", "Together these used 24 vCPU-hours."]}}